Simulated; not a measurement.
{"fragment": "CH", "formula": "CH", "covered_by": "CH3C*, 6 in the cell, or 5.8 a nm²", "face": "Ir(111)", "about": "Part of a network of reactions for the thermal atomic layer deposition of Ir on itself. The slab was cut from the crystal at rev-vdW-DF2's lattice (a = 3.859 Å), and is 11.1 Å thick, with its lowest 67% of atoms held. In rev-vdW-DF2's tests of this slab with Cl, CO and an adatom, a finer k-mesh than the energies' moved an energy of adsorption by up to 0.02 eV (1.0%), a wider cell (where the site was the same) by 0.05 eV (2.3%), and more held layers by 0.06 eV (2.9%), where the percentages are of those energies' mean size.", "method": "Plane-wave PAW DFT in our DFT code. rev-vdW-DF2 made the structures and vibrations, from starts that learned potentials proposed, and r²SCAN+rVV10, optB88-vdW and RPBE are single points on those structures. optB88-vdW is close kin to rev-vdW-DF2, so their agreement shows little. RPBE has no dispersion, so it binds large fragments too weakly, to the slab and to each other. A star marks what is adsorbed. Energies are electronic, with no zero-point energy unless they say so. PET-MAD ran with D3 dispersion. The slab is Ir96, with its lowest 64 atoms held, in a cell of 1.03 nm² by 27.5 Å, with a dipole correction. Its k-mesh is 2×2 shifted for structures and 3×3 shifted for energies, which are extrapolated from a Gaussian smearing of 0.2 eV. Each energy had a search for lower electronic states. rev-vdW-DF2's also tested for a magnet, and the other methods have spin only where it found one. In a bond or a structure the slab's atoms are marked (s) and the layer's (l), and z is from the slab's highest atom under the layer alone. Atoms count as bonded within 1.22 times the sum of their covalent radii plus 0.1 Å, and hollows of different stacking aren't told apart. Wavenumbers are with the slab held still, so by the reduced mass the stretch of a bond to one of its atoms is too low, by up to about half where that atom is much the lighter. The layer is held still too, so the stretch of a heavy atom's bond to one of its light atoms can be several times too low. The layer's copies are spectators, and whatever the equation names is added to them. Every structure has that same count, which stay whole on the slab but are arranged anew, and its energy is taken against the layer alone, as its own search arranged it, which needn't be the lowest way. What is added can squeeze the spectators into the rest of a small cell, which can cost more than on a wide face at this coverage. Only a metal atom that is added, bare or in a complex, may bond to spectators, and not if one of its ligands is their like. Any other bond to one counts as another species, and so as another step. Whether such a layer would form, or last at a process's temperature, isn't tested here.", "the_layer_alone_in_rev-vdW-DF2": {"copies_by_their_bonds": {"C to 3 Ir": 6}}, "known_errors": ["Against 9 binding energies of H, O and small molecules on Ru, Rh and Ir, derived from measurements, the mean absolute error was 0.33 eV (29% of the mean size) in rev-vdW-DF2, 0.49 (43%) in r²SCAN+rVV10, 0.33 (29%) in optB88-vdW and 0.29 (25%) in RPBE. In rev-vdW-DF2, all of them were too strong. RPBE's error is mostly that of NH₃ and two alkanes, which it binds too weakly or not at all. In rev-vdW-DF2, 7 differences between them of over 0.2 eV (0.61 on average) were 25% off, and 100% had the right sign. So rev-vdW-DF2 missed our pass mark (0.2 eV and 25%, with differences under 50% off and 85% right in sign). Trends between faces are barely tested. No measured case had a halogen, a precursor or a large ligand, or was on Mo or a compound.", "That check is of clean faces. Among spectators only two values were checked, water's binding among O on Ru and CO's barrier to burning among O on Rh (with 0.44 of a layer, against the measured 0.5), and the mean absolute error was 0.18 eV (20% of the mean size) in rev-vdW-DF2, 0.33 (37%) in r²SCAN+rVV10, 0.18 (21%) in optB88-vdW and 0.27 (30%) in RPBE. These are too few for a pass.", "A lower arrangement may exist. A fragment that is no step's reactant has seldom had such a start.", "Of 161 random states and tops on covered faces, a search twice as long from another seed found one lower by over 0.1 eV for 29 (18%), by 1.12 eV at most, and only a higher one for 25. It found one for 1 of the 2 that had none.", "In 14 random cases with no spin in the narrower cells, VASP's r²SCAN+rVV10 gave the saddles' heights over their two ends within 0.008 eV of this program's on average (1.0% of their mean size), and 0.04 eV at worst."], "search": "The learned potential PET-MAD relaxed 72 starts, and then 32 changes to the lowest. Some were set aside, as a spectator broke up (17 starts); it bonded to a spectator (1 start). Another learned potential relaxed the lowest again. DFT relaxed 3 of the proposed structures.", "reaction": "CH4(g) → CH* + 1.5 H2(g)", "its_energy_eV": {"covered": {"rev-vdW-DF2": 0.8, "r²SCAN+rVV10": 0.81, "optB88-vdW": 0.88, "RPBE": 1.3, "range": "0.50 eV, 53% of their mean size (0.08 eV without RPBE)", "signs": "agree"}, "clean": {"rev-vdW-DF2": 0.41, "r²SCAN+rVV10": 0.41, "optB88-vdW": 0.49, "RPBE": 0.82}}, "rise_from_the_clean_face_eV": {"rev-vdW-DF2": 0.39, "r²SCAN+rVV10": 0.4, "optB88-vdW": 0.39, "RPBE": 0.48, "range": "0.09 eV, 22% of their mean size (0.01 eV without RPBE)", "signs": "agree"}, "in_rev-vdW-DF2": {"bonded": "C to 3 Ir", "bonded_on_the_clean_face": "C to 3 Ir", "bonds_to_the_slab_Å": {"C1–Ir(s)": [2.0, 2.03, 2.04]}, "own_bonds_Å": {"C1–H2": 1.1}, "bader_charge_e": -0.34, "bader_charges_e": {"C1": -0.39, "H2": 0.05}, "work_function_eV": {"the_layer_alone": 3.91, "with_it": 3.8}, "wavenumbers_cm-1": "433 476 654 797 814 2992", "to_the_nearest_spectators_Å": ["C1–C(l) 2.87", "H2–H(l) 3.13", "C1–C(l) 3.20"], "structure_Å": "C1 0.00 0.00 1.18; H2 0.04 -0.03 2.28; Ir(s) 1.34 -0.74 -0.12; Ir(s) -0.09 1.65 -0.01; Ir(s) -1.45 -0.75 -0.03; C(l) -1.51 2.44 1.23; H(l) 1.61 2.58 3.02; C(l) -2.80 -1.55 1.27"}, "run_times": ["a search for a fragment's layers with the learned potential PET-MAD (156 atoms): 2,555 s on 16 vCPUs (AMD EPYC).", "anneals by molecular dynamics, and relaxations with a learned potential, and not DFT (126 atoms): 113 s on one shared H100.", "relaxations with a learned potential, and not DFT, 2 runs (126 to 128 atoms): 1 s each on one shared H100.", "rev-vdW-DF2 relaxation of a slab in our DFT code, 7 runs (126 to 128 atoms): 66 to 251 s each on 16 vCPUs (AMD EPYC).", "rev-vdW-DF2 single point on a slab in our DFT code, with a search for lower electronic states, 3 runs (126 to 128 atoms): 61 to 589 s each on 16 vCPUs (AMD EPYC).", "a search for a fragment's poses with the learned potential PET-MAD (98 atoms): 98 s on 16 vCPUs (AMD EPYC).", "a search for a fragment's poses among spectators with the learned potential PET-MAD (128 atoms): 393 s on 16 vCPUs (AMD EPYC).", "r²SCAN+rVV10 single point on a slab in our DFT code, with a search for lower electronic states, 2 runs (126 to 128 atoms): 240 to 298 s each on 16 vCPUs (AMD EPYC).", "optB88-vdW single point on a slab in our DFT code, with a search for lower electronic states, 2 runs (126 to 128 atoms): 75 to 247 s each on 16 vCPUs (AMD EPYC, Intel Xeon).", "RPBE single point on a slab in our DFT code, with a search for lower electronic states, 2 runs (126 to 128 atoms): 61 to 103 s each on 16 vCPUs (AMD EPYC).", "rev-vdW-DF2 force constants of an adsorbate by finite differences in our DFT code (128 atoms): 284 s on 16 vCPUs (AMD EPYC)."]}